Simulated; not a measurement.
{"formula": "FePd3", "space_group": "P6_3/mmc", "property": "electric field gradients and quadrupole couplings", "method": {"name": "r²SCAN", "program": "our DFT code", "known_error": "In our tests on 74 crystals, none a known magnet or with a U, 83 quadrupole couplings lay typically 10% from the measured ones, but small ones can be far off, and in four salts with nearly degenerate d orbitals Fe's Mössbauer splittings were mostly 1.6 to 3 times too large."}, "notes": ["The gradients are for atoms at rest. Vzz is the tensor's principal value of largest size. A coupling is the size of eQVzz/h, for the isotope's tabulated quadrupole moment Q (Stone, IAEA, INDC(NDS)-0833, 2021).", "The gradient at Pd is what is left of large parts that cancel. In our repeats of gradients over 0.3 × 10²¹ V/m² that passed our other checks, our DFT code's and VASP's sizes differed by over a quarter at 3 of 36 sites of Pd and 12 of 55 of Pt.", "The gradients are those of the magnetic state, whose order, uneven filling of the orbitals or slight distortion can give a site a gradient or an asymmetry that the structure's symmetry forbids. Where it makes a site's atoms differ, the largest is given. An NQR line leaves out the hyperfine field of that order, which would split it.", "The remaining notes are on the crystal's structure and ground state.", "r²SCAN puts the magnetic metals Cr, Fe and Co too low in energy beside many of their compounds, so one that has been made can seem unstable, most of all where that element is among its competing phases.", "r²SCAN can give a metal moments that are too large, or that the real one lacks, and can choose the wrong order."], "caution": "Some of these results are doubtful; see the notes after them.", "values": {"sites": {"Fe": {"Vzz_1e21_V_per_m2": -1.45, "asymmetry": 0.0}, "Pd": {"Vzz_1e21_V_per_m2": 1.59, "asymmetry": 0.72, "Vzz_axis": "at right angles to c (towards a neighbouring Fe)", "isotope": "105Pd", "quadrupole_coupling_size_MHz": 25.4, "highest_NQR_line_MHz": 7.04}}}, "structure": {"cell": {"a": 5.496, "c": 4.402}, "sites": [["Fe", "2c", "1/3", "2/3", 0.25], ["Pd", "6h", 0.831, 0.662, 0.25]], "relaxed_in": "r²SCAN", "starting_structure": "a calculated one from the Alexandria database"}, "ground_state": {"method": "r²SCAN", "program": "our DFT code", "energy_above_hull_meV_per_atom": 10, "magnetic_order": "ferromagnetic"}, "notes_on_the_results": {"notes": ["At Pd, a coarser mesh of k-points changes the gradient by 8%.", "By Löwdin's projections, Pd's d orbitals hold 9.37 electrons, and dxy + dx²−y² − (dxz + dyz)/2 − dz² is 0.00, with z along the axis of Vzz. These counts move charge from anions to cations, so they compare only between sites with like neighbours, and to about 0.03 electron. A positive imbalance makes Vzz more positive, but uneven p orbitals, which aren't counted, often outweigh it.", "At Fe, a coarser mesh of k-points may change the gradient by up to a quarter, or by 0.04 × 10²¹ V/m² where it is small.", "The remaining notes are on the crystal's structure and ground state.", "Another structure of this formula, one from the Materials Project in space group Pm-3m, lies 8 meV per atom below the crystal."]}, "run_times": {"this_property": ["Our DFT code, r²SCAN single point with electric field gradients, 2 runs (8 atoms, spin-polarised): 29 s (2,160 k-points) and 56 s (4,275 k-points) on 16 vCPUs (AMD EPYC).", "Our DFT code, r²SCAN single point (8 atoms, 891 k-points, spin-polarised): 72 s on 4 vCPUs (AMD EPYC).", "Together these used 27 vCPU-minutes."]}}